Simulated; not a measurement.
{"formula": "Y2Ag2GeSi", "space_group": "P-6m2", "property": "band gap", "method": {"name": "HSE06, without phonons or spin–orbit coupling", "program": "dft", "known_error": "In our tests HSE06 closed several narrow gaps, of up to 0.3 eV, and an optical one of 0.75 eV. A zero can also be false where the real crystal has a lower symmetry."}, "structure": {"cell": {"a": 4.396, "c": 7.533}, "sites": [["Y", "2g", 0, 0, 0.2487], ["Ag", "1c", "1/3", "2/3", 0], ["Ag", "1f", "2/3", "1/3", 0.5], ["Ge", "1d", "1/3", "2/3", 0.5], ["Si", "1e", "2/3", "1/3", 0]], "relaxed_in": "r²SCAN", "starting_structure": "a calculated one from the Open Quantum Materials Database"}, "values": {"band_gap_eV": 0.0}, "ground_state": {"method": "r²SCAN", "program": "dft", "energy_above_hull_meV_per_atom": 67, "band_gap_eV": 0.0, "magnetic_order": "none"}, "run_times": {"this_property": ["HSE06 single point with band energies (6 atoms, 144 k-points, bands at 1 k-point): 17 s on 16 vCPUs (AMD EPYC)."]}}